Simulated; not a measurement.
{"material": "amorphous Er₂Zr₂O₇ on GaN", "family": "amorphous insulators on GaN and silicon carbide", "design": {"channel": "GaN", "host": "Er", "guest": "Zr", "share": 0.5, "nitrogen": 0}, "what": "one periodic stack of amorphous Er₂Zr₂O₇ and GaN(0001), with two interfaces", "formula": "Er18Ga120Zr18H18N120O72", "method": "Quenched from the melt with the learned potential PET-MAD, and partly relaxed in r²SCAN (our DFT code) with the channel's inner planes held. The barriers use this stack's line-up, HSE06 edges for the channel, and dielectric-dependent PBE0 edges for the vibrating glass. The channel is two mirrored halves, whose backs are capped with hydrogen and face each other across a gap.", "check_against_measurements": {"summary": "Barriers for holes were compared with 18 photoemission values from three groups, mostly of simple oxides on GaN. A change of insulator within one group's values was 0.63 eV off, against 1.03 eV for predicting no change, but among the metal oxides alone it was hardly better than predicting no change. Barriers for electrons failed the same check (1.6 eV off, no better than no change), and oxynitrides, the interface's own dipole and the other properties are unchecked.", "properties": {"barrier for holes": {"bar": "missed, with an error in a change of 0.63 eV, where 0.5 was allowed and predicting no change gives 1.03", "least_change_taken_as_resolved": "0.65 eV"}}, "failed": {"barrier for electrons": "an error in a change of 1.63 eV, against a bar of 0.50 and 1.60 for predicting no change"}}, "known_limit": "Against 12 measured cases on GaN and SiC, ten of this method's conduction edges were within about 0.8 eV, as often high as low. MgO's was about 3 eV too low, and that of an oxide of Al and Ti 1.5 eV too high. So a change in the barrier for electrons between insulators was no better than predicting none. Where our DFT code holds a lanthanide's 4f shell in the core, it uses pslibrary's PAW files with an added f projector. That projector was set by agreement with VASP, so a repeat in VASP isn't wholly independent.", "caveats": ["The learned potential treated Er as Y. DFT has Er with its 4f shell in the core, so the edges leave out any 4f levels.", "By our own rule, a cell is partly crystallised if its cations' strongest Bragg peak is over half a perfect crystal's. Glassy ones have 0.15 to 0.4 of it, and some lie between.", "The hybrid's gaps of these glasses can miss those of real films by about 2 eV either way. Silica's is 9.9 eV against a measured 8.9 (Afanas'ev and Stesmans, 2000), and MgO's barriers on GaN are 2.3 eV for holes and 0.1 for electrons, against a measured 1.2 and 2.8 (Supardan and colleagues, 2019)."], "caution": "Some of these results are doubtful; see the notes after them.", "against_photoemission": "This very pair wasn't compared. In the check's ZrO₂ on GaN, the insulator's conduction edge over the channel's valence edge is 0.32 eV below one group's measured value, and the barrier for holes is 0.75 eV above one group's measured value. This design may miss by another amount.", "quench_ps": 13.8, "partly_crystallised": false, "strongest_bragg_peak_of_the_cations": 0.315, "barriers_ev": {"electrons": 1.265, "holes": 1.422}, "r2scan_gap_at_one_k_point_ev": 2.109, "largest_force_left_ev_angstrom": 0.119, "structure_from_learned_potential": {"lattice_angstrom": [[9.567, 5.524, 0.0], [-9.567, 5.524, 0.0], [0.0, 0.0, 45.043]], "sites_fractional": [["Ga", 0.9946, 0.498, 0.6214], ["Ga", 0.1603, 0.8307, 0.6214], ["Ga", 0.9913, 0.9979, 0.6249], ["Ga", 0.1653, 0.3329, 0.6226], ["Ga", 0.3299, 0.6656, 0.6199], ["Ga", 0.3348, 0.1654, 0.6209], ["Ga", 0.4977, 0.4985, 0.6238], ["Ga", 0.665, 0.8354, 0.6235], ["Ga", 0.4975, 0.9959, 0.6224], ["Ga", 0.6643, 0.3327, 0.6235], ["Ga", 0.8288, 0.6642, 0.622], ["Ga", 0.8314, 0.1658, 0.6226], ["N", 0.161, 0.6648, 0.6079], ["N", 0.3302, 0.9962, 0.6079], ["N", 0.1631, 0.1637, 0.6102], ["N", 0.3321, 0.4977, 0.6084], ["N", 0.4982, 0.8312, 0.6078], ["N", 0.5003, 0.334, 0.6083], ["N", 0.6624, 0.667, 0.6093], ["N", 0.8299, 0.0002, 0.6083], ["N", 0.6636, 0.1659, 0.6094], ["N", 0.8295, 0.4979, 0.6081], ["N", 0.9948, 0.8336, 0.6088], ["N", 0.9988, 0.3321, 0.6085], ["Ga", 0.1657, 0.6665, 0.5646], ["Ga", 0.3332, 0.9993, 0.5649], ["Ga", 0.1655, 0.1658, 0.5658], ["Ga", 0.3337, 0.4992, 0.5651], ["Ga", 0.5007, 0.8336, 0.5649], ["Ga", 0.5008, 0.334, 0.5652], ["Ga", 0.6658, 0.6669, 0.5657], ["Ga", 0.833, 0.9998, 0.5653], ["Ga", 0.6663, 0.1668, 0.5656], ["Ga", 0.8326, 0.4996, 0.565], ["Ga", 0.9991, 0.8338, 0.5654], ["Ga", 0.9999, 0.3329, 0.5651], ["N", 0.0, 0.5, 0.551], ["N", 0.1667, 0.8333, 0.551], ["N", 0.0, 0.0, 0.551], ["N", 0.1667, 0.3333, 0.551], ["N", 0.3333, 0.6667, 0.551], ["N", 0.3333, 0.1667, 0.551], ["N", 0.5, 0.5, 0.551], ["N", 0.6667, 0.8333, 0.551], ["N", 0.5, 0.0, 0.551], ["N", 0.6667, 0.3333, 0.551], ["N", 0.8333, 0.6667, 0.551], ["N", 0.8333, 0.1667, 0.551], ["Ga", 0.0, 0.5, 0.5076], ["Ga", 0.1667, 0.8333, 0.5076], ["Ga", 0.0, 0.0, 0.5076], ["Ga", 0.1667, 0.3333, 0.5076], ["Ga", 0.3333, 0.6667, 0.5076], ["Ga", 0.3333, 0.1667, 0.5076], ["Ga", 0.5, 0.5, 0.5076], ["Ga", 0.6667, 0.8333, 0.5076], ["Ga", 0.5, 0.0, 0.5076], ["Ga", 0.6667, 0.3333, 0.5076], ["Ga", 0.8333, 0.6667, 0.5076], ["Ga", 0.8333, 0.1667, 0.5076], ["N", 0.1667, 0.6667, 0.4934], ["N", 0.3333, 1.0, 0.4934], ["N", 0.1667, 0.1667, 0.4934], ["N", 0.3333, 0.5, 0.4934], ["N", 0.5, 0.8333, 0.4934], ["N", 0.5, 0.3333, 0.4934], ["N", 0.6667, 0.6667, 0.4934], ["N", 0.8333, 1.0, 0.4934], ["N", 0.6667, 0.1667, 0.4934], ["N", 0.8333, 0.5, 0.4934], ["N", 0.0, 0.8333, 0.4934], ["N", 1.0, 0.3333, 0.4934], ["Ga", 0.1667, 0.6667, 0.4499], ["Ga", 0.3333, 1.0, 0.4499], ["Ga", 0.1667, 0.1667, 0.4499], ["Ga", 0.3333, 0.5, 0.4499], ["Ga", 0.5, 0.8333, 0.4499], ["Ga", 0.5, 0.3333, 0.4499], ["Ga", 0.6667, 0.6667, 0.4499], ["Ga", 0.8333, 1.0, 0.4499], ["Ga", 0.6667, 0.1667, 0.4499], ["Ga", 0.8333, 0.5, 0.4499], ["Ga", 0.0, 0.8333, 0.4499], ["Ga", 1.0, 0.3333, 0.4499], ["N", 0.0, 0.5, 0.4357], ["N", 0.1667, 0.8333, 0.4357], ["N", 0.0, 0.0, 0.4357], ["N", 0.1667, 0.3333, 0.4357], ["N", 0.3333, 0.6667, 0.4357], ["N", 0.3333, 0.1667, 0.4357], ["N", 0.5, 0.5, 0.4357], ["N", 0.6667, 0.8333, 0.4357], ["N", 0.5, 0.0, 0.4357], ["N", 0.6667, 0.3333, 0.4357], ["N", 0.8333, 0.6667, 0.4357], ["N", 0.8333, 0.1667, 0.4357], ["Ga", 0.0, 0.5, 0.3923], ["Ga", 0.1667, 0.8333, 0.3923], ["Ga", 0.0, 0.0, 0.3923], ["Ga", 0.1667, 0.3333, 0.3923], ["Ga", 0.3333, 0.6667, 0.3923], ["Ga", 0.3333, 0.1667, 0.3923], ["Ga", 0.5, 0.5, 0.3923], ["Ga", 0.6667, 0.8333, 0.3923], ["Ga", 0.5, 0.0, 0.3923], ["Ga", 0.6667, 0.3333, 0.3923], ["Ga", 0.8333, 0.6667, 0.3923], ["Ga", 0.8333, 0.1667, 0.3923], ["N", 0.1667, 0.6667, 0.3781], ["N", 0.3333, 1.0, 0.3781], ["N", 0.1667, 0.1667, 0.3781], ["N", 0.3333, 0.5, 0.3781], ["N", 0.5, 0.8333, 0.3781], ["N", 0.5, 0.3333, 0.3781], ["N", 0.6667, 0.6667, 0.3781], ["N", 0.8333, 1.0, 0.3781], ["N", 0.6667, 0.1667, 0.3781], ["N", 0.8333, 0.5, 0.3781], ["N", 0.0, 0.8333, 0.3781], ["N", 1.0, 0.3333, 0.3781], ["H", 0.3333, 1.0, 0.3554], ["H", 0.1667, 0.1667, 0.3554], ["H", 0.3333, 0.5, 0.3554], ["H", 0.5, 0.8333, 0.3554], ["H", 0.6667, 0.6667, 0.3554], ["H", 0.6667, 0.1667, 0.3554], ["H", 0.8333, 0.5, 0.3554], ["H", 0.0, 0.8333, 0.3554], ["H", 1.0, 0.3333, 0.3554], ["Ga", 0.9914, 0.4902, 0.0017], ["Ga", 0.1745, 0.8336, 0.0015], ["Ga", 0.0074, 0.0056, 0.0011], ["Ga", 0.1712, 0.3391, 0.997], ["Ga", 0.3373, 0.6687, 0.9981], ["Ga", 0.3308, 0.1632, 0.0022], ["Ga", 0.5053, 0.5012, 0.9988], ["Ga", 0.6773, 0.8407, 0.9981], ["Ga", 0.5103, 0.0149, 0.9987], ["Ga", 0.6699, 0.3401, 0.0016], ["Ga", 0.8491, 0.6751, 0.9981], ["Ga", 0.8402, 0.1705, 0.0015], ["N", 0.1666, 0.6608, 0.0134], ["N", 0.3396, 0.0004, 0.0152], ["N", 0.17, 0.1741, 0.0146], ["N", 0.341, 0.5052, 0.0131], ["N", 0.5061, 0.8393, 0.0116], ["N", 0.4998, 0.3339, 0.0144], ["N", 0.6745, 0.6707, 0.0117], ["N", 0.8383, 0.0025, 0.0145], ["N", 0.6756, 0.1759, 0.0151], ["N", 0.8341, 0.5062, 0.0153], ["N", 0.0095, 0.8396, 0.0149], ["N", 0.0063, 0.3338, 0.0152], ["Ga", 0.167, 0.6655, 0.0573], ["Ga", 0.3345, 0.9999, 0.058], ["Ga", 0.1668, 0.1684, 0.0576], ["Ga", 0.334, 0.5004, 0.0566], ["Ga", 0.5009, 0.8342, 0.0563], ["Ga", 0.5, 0.3339, 0.0577], ["Ga", 0.668, 0.6673, 0.0563], ["Ga", 0.8336, 0.9999, 0.0577], ["Ga", 0.6677, 0.1676, 0.0579], ["Ga", 0.8334, 0.5013, 0.0581], ["Ga", 0.0008, 0.8338, 0.0577], ["Ga", 0.0015, 0.3332, 0.0579], ["N", 0.0, 0.5, 0.0719], ["N", 0.1667, 0.8333, 0.0719], ["N", 0.0, 0.0, 0.0719], ["N", 0.1667, 0.3333, 0.0719], ["N", 0.3333, 0.6667, 0.0719], ["N", 0.3333, 0.1667, 0.0719], ["N", 0.5, 0.5, 0.0719], ["N", 0.6667, 0.8333, 0.0719], ["N", 0.5, 0.0, 0.0719], ["N", 0.6667, 0.3333, 0.0719], ["N", 0.8333, 0.6667, 0.0719], ["N", 0.8333, 0.1667, 0.0719], ["Ga", 0.0, 0.5, 0.1153], ["Ga", 0.1667, 0.8333, 0.1153], ["Ga", 0.0, 0.0, 0.1153], ["Ga", 0.1667, 0.3333, 0.1153], ["Ga", 0.3333, 0.6667, 0.1153], ["Ga", 0.3333, 0.1667, 0.1153], ["Ga", 0.5, 0.5, 0.1153], ["Ga", 0.6667, 0.8333, 0.1153], ["Ga", 0.5, 0.0, 0.1153], ["Ga", 0.6667, 0.3333, 0.1153], ["Ga", 0.8333, 0.6667, 0.1153], ["Ga", 0.8333, 0.1667, 0.1153], ["N", 0.1667, 0.6667, 0.1295], ["N", 0.3333, 1.0, 0.1295], ["N", 0.1667, 0.1667, 0.1295], ["N", 0.3333, 0.5, 0.1295], ["N", 0.5, 0.8333, 0.1295], ["N", 0.5, 0.3333, 0.1295], ["N", 0.6667, 0.6667, 0.1295], ["N", 0.8333, 1.0, 0.1295], ["N", 0.6667, 0.1667, 0.1295], ["N", 0.8333, 0.5, 0.1295], ["N", 0.0, 0.8333, 0.1295], ["N", 1.0, 0.3333, 0.1295], ["Ga", 0.1667, 0.6667, 0.173], ["Ga", 0.3333, 1.0, 0.173], ["Ga", 0.1667, 0.1667, 0.173], ["Ga", 0.3333, 0.5, 0.173], ["Ga", 0.5, 0.8333, 0.173], ["Ga", 0.5, 0.3333, 0.173], ["Ga", 0.6667, 0.6667, 0.173], ["Ga", 0.8333, 1.0, 0.173], ["Ga", 0.6667, 0.1667, 0.173], ["Ga", 0.8333, 0.5, 0.173], ["Ga", 0.0, 0.8333, 0.173], ["Ga", 1.0, 0.3333, 0.173], ["N", 0.0, 0.5, 0.1872], ["N", 0.1667, 0.8333, 0.1872], ["N", 0.0, 0.0, 0.1872], ["N", 0.1667, 0.3333, 0.1872], ["N", 0.3333, 0.6667, 0.1872], ["N", 0.3333, 0.1667, 0.1872], ["N", 0.5, 0.5, 0.1872], ["N", 0.6667, 0.8333, 0.1872], ["N", 0.5, 0.0, 0.1872], ["N", 0.6667, 0.3333, 0.1872], ["N", 0.8333, 0.6667, 0.1872], ["N", 0.8333, 0.1667, 0.1872], ["Ga", 0.0, 0.5, 0.2306], ["Ga", 0.1667, 0.8333, 0.2306], ["Ga", 0.0, 0.0, 0.2306], ["Ga", 0.1667, 0.3333, 0.2306], ["Ga", 0.3333, 0.6667, 0.2306], ["Ga", 0.3333, 0.1667, 0.2306], ["Ga", 0.5, 0.5, 0.2306], ["Ga", 0.6667, 0.8333, 0.2306], ["Ga", 0.5, 0.0, 0.2306], ["Ga", 0.6667, 0.3333, 0.2306], ["Ga", 0.8333, 0.6667, 0.2306], ["Ga", 0.8333, 0.1667, 0.2306], ["N", 0.1667, 0.6667, 0.2449], ["N", 0.3333, 1.0, 0.2449], ["N", 0.1667, 0.1667, 0.2449], ["N", 0.3333, 0.5, 0.2449], ["N", 0.5, 0.8333, 0.2449], ["N", 0.5, 0.3333, 0.2449], ["N", 0.6667, 0.6667, 0.2449], ["N", 0.8333, 1.0, 0.2449], ["N", 0.6667, 0.1667, 0.2449], ["N", 0.8333, 0.5, 0.2449], ["N", 0.0, 0.8333, 0.2449], ["N", 1.0, 0.3333, 0.2449], ["H", 0.3333, 1.0, 0.2675], ["H", 0.1667, 0.1667, 0.2675], ["H", 0.3333, 0.5, 0.2675], ["H", 0.5, 0.8333, 0.2675], ["H", 0.6667, 0.6667, 0.2675], ["H", 0.6667, 0.1667, 0.2675], ["H", 0.8333, 0.5, 0.2675], ["H", 0.0, 0.8333, 0.2675], ["H", 1.0, 0.3333, 0.2675], ["O", 0.4171, 0.7315, 0.8426], ["O", 0.0625, 0.2175, 0.8938], ["Er", 0.7363, 0.2541, 0.7625], ["Er", 0.7231, 0.8092, 0.7598], ["O", 0.3354, 0.4275, 0.7811], ["Er", 0.2606, 0.7747, 0.8689], ["O", 0.3381, 0.6776, 0.9559], ["Zr", 0.3609, 0.5571, 0.8171], ["O", 0.4748, 0.9713, 0.6629], ["O", 0.7091, 0.5888, 0.8869], ["O", 0.9047, 0.9503, 0.7226], ["Zr", 0.4916, 0.4047, 0.7636], ["O", 0.1502, 0.8374, 0.663], ["O", 0.8331, 0.1716, 0.664], ["O", 0.18, 0.2609, 0.7322], ["O", 0.9386, 0.4517, 0.9623], ["O", 0.9555, 0.9848, 0.6653], ["O", 0.1785, 0.3511, 0.6649], ["O", 0.5447, 0.7087, 0.9071], ["Zr", 0.0111, 0.4809, 0.8145], ["O", 0.2064, 0.5577, 0.8975], ["O", 0.0194, 0.0125, 0.96], ["O", 0.4348, 0.9209, 0.8967], ["O", 0.989, 0.4815, 0.663], ["O", 0.3158, 0.139, 0.9617], ["Er", 0.9701, 0.8219, 0.6926], ["O", 0.9179, 0.4032, 0.9056], ["Er", 0.3811, 0.1071, 0.8132], ["Er", 0.5403, 0.3811, 0.8672], ["Zr", 0.0935, 0.9079, 0.9353], ["O", 0.1823, 0.3699, 0.9572], ["O", 0.9541, 0.291, 0.785], ["O", 0.8206, 0.7805, 0.8382], ["Er", 0.7074, 0.6759, 0.9327], ["O", 0.6851, 0.3509, 0.6653], ["O", 0.6395, 0.8678, 0.7226], ["O", 0.9018, 0.305, 0.8429], ["Zr", 0.7704, 0.2757, 0.9363], ["Zr", 0.9875, 0.9201, 0.8144], ["O", 0.0952, 0.752, 0.9042], ["O", 0.6612, 0.5788, 0.77], ["O", 0.9137, 0.8736, 0.9067], ["Zr", 0.3166, 0.984, 0.6842], ["O", 0.9271, 0.7955, 0.7751], ["Er", 0.6252, 0.7406, 0.862], ["Er", 0.3434, 0.5003, 0.9279], ["O", 0.7584, 0.1549, 0.7195], ["O", 0.3729, 0.9197, 0.7846], ["Er", 0.5187, 0.8747, 0.9357], ["Zr", 0.4669, 0.2719, 0.9372], ["Er", 0.2444, 0.7621, 0.7524], ["Zr", 0.0465, 0.3779, 0.8785], ["Zr", 0.7979, 0.0041, 0.694], ["O", 0.3105, 0.6552, 0.6606], ["Zr", 0.8632, 0.6131, 0.7532], ["Zr", 0.6628, 0.5022, 0.6901], ["Er", 0.0889, 0.0548, 0.7501], ["O", 0.5281, 0.2553, 0.7769], ["Zr", 0.1575, 0.5025, 0.6852], ["O", 0.5456, 0.056, 0.959], ["Er", 0.1435, 0.4078, 0.7552], ["O", 0.8477, 0.1746, 0.9603], ["O", 0.887, 0.001, 0.7863], ["O", 0.6783, 0.0738, 0.7907], ["O", 0.4117, 0.9638, 0.842], ["O", 0.6778, 0.9884, 0.845], ["O", 0.3574, 0.1629, 0.6617], ["O", 0.8183, 0.6505, 0.6628], ["O", 0.4862, 0.3958, 0.7196], ["O", 0.8867, 0.7041, 0.9576], ["O", 0.5829, 0.2304, 0.8448], ["Er", 0.2974, 0.2772, 0.692], ["O", 0.2214, 0.055, 0.9064], ["O", 0.0394, 0.6248, 0.8447], ["O", 0.3257, 0.2247, 0.8467], ["O", 0.5129, 0.4886, 0.9565], ["O", 0.7719, 0.6692, 0.7185], ["O", 0.7009, 0.859, 0.956], ["O", 0.368, 0.8957, 0.7168], ["O", 0.0456, 0.7169, 0.7306], ["O", 0.6602, 0.8587, 0.6643], ["O", 0.9995, 0.089, 0.8386], ["O", 0.1783, 0.0428, 0.7914], ["O", 0.185, 0.5847, 0.7867], ["Er", 0.1063, 0.609, 0.9372], ["Zr", 0.826, 0.3197, 0.6919], ["O", 0.0078, 0.3976, 0.7169], ["O", 0.656, 0.346, 0.9598], ["O", 0.279, 0.6048, 0.722], ["O", 0.4037, 0.3562, 0.905], ["Zr", 0.8562, 0.1263, 0.8174], ["Er", 0.4668, 0.7953, 0.6929], ["Er", 0.8942, 0.0545, 0.9286], ["O", 0.1718, 0.4549, 0.8382], ["O", 0.4978, 0.4787, 0.6648], ["O", 0.8707, 0.4768, 0.7829], ["O", 0.5221, 0.7421, 0.7896], ["Er", 0.9273, 0.7195, 0.8726], ["O", 0.4997, 0.5343, 0.8401], ["O", 0.5874, 0.2432, 0.905], ["O", 0.1982, 0.0352, 0.7108], ["Zr", 0.5836, 0.0884, 0.8738], ["Zr", 0.511, 0.9008, 0.81], ["Zr", 0.1604, 0.1154, 0.871], ["O", 0.1107, 0.9247, 0.8503], ["O", 0.7281, 0.0972, 0.9068], ["O", 0.7568, 0.4174, 0.7233], ["O", 0.1793, 0.8197, 0.9606]]}, "structure_after_r2scan": {"lattice_angstrom": [[9.567, 5.524, 0.0], [-9.567, 5.524, 0.0], [0.0, 0.0, 45.043]], "sites_fractional": [["Ga", 0.9942, 0.4965, 0.6221], ["Ga", 0.1589, 0.829, 0.6221], ["Ga", 0.99, 0.9952, 0.6255], ["Ga", 0.1653, 0.3313, 0.6233], ["Ga", 0.3294, 0.6643, 0.6206], ["Ga", 0.334, 0.1638, 0.6217], ["Ga", 0.4969, 0.4971, 0.6242], ["Ga", 0.6637, 0.8339, 0.6241], ["Ga", 0.4962, 0.9941, 0.6233], ["Ga", 0.6641, 0.3311, 0.6238], ["Ga", 0.8279, 0.6624, 0.6227], ["Ga", 0.8311, 0.1639, 0.6233], ["N", 0.1605, 0.6637, 0.6083], ["N", 0.3293, 0.9946, 0.6084], ["N", 0.1623, 0.162, 0.6105], ["N", 0.3314, 0.4964, 0.6087], ["N", 0.4973, 0.8301, 0.6082], ["N", 0.4996, 0.3322, 0.6087], ["N", 0.6619, 0.6658, 0.6096], ["N", 0.8293, 0.9986, 0.6087], ["N", 0.663, 0.1639, 0.6098], ["N", 0.8293, 0.4966, 0.6084], ["N", 0.9938, 0.8317, 0.6091], ["N", 0.9987, 0.3307, 0.609], ["Ga", 0.1656, 0.6664, 0.565], ["Ga", 0.3331, 0.9991, 0.5652], ["Ga", 0.1653, 0.1655, 0.5661], ["Ga", 0.3335, 0.4991, 0.5653], ["Ga", 0.5005, 0.8335, 0.5652], ["Ga", 0.5006, 0.3338, 0.5654], ["Ga", 0.6657, 0.6668, 0.5659], ["Ga", 0.8329, 0.9997, 0.5656], ["Ga", 0.6662, 0.1665, 0.5659], ["Ga", 0.8327, 0.4996, 0.5652], ["Ga", 0.9989, 0.8336, 0.5656], ["Ga", 0.9999, 0.3327, 0.5654], ["N", 0.0, 0.5, 0.551], ["N", 0.1667, 0.8333, 0.551], ["N", 0.0, 0.0, 0.551], ["N", 0.1667, 0.3333, 0.551], ["N", 0.3333, 0.6667, 0.551], ["N", 0.3333, 0.1667, 0.551], ["N", 0.5, 0.5, 0.551], ["N", 0.6667, 0.8333, 0.551], ["N", 0.5, 0.0, 0.551], ["N", 0.6667, 0.3333, 0.551], ["N", 0.8333, 0.6667, 0.551], ["N", 0.8333, 0.1667, 0.551], ["Ga", 0.0, 0.5, 0.5076], ["Ga", 0.1667, 0.8333, 0.5076], ["Ga", 0.0, 0.0, 0.5076], ["Ga", 0.1667, 0.3333, 0.5076], ["Ga", 0.3333, 0.6667, 0.5076], ["Ga", 0.3333, 0.1667, 0.5076], ["Ga", 0.5, 0.5, 0.5076], ["Ga", 0.6667, 0.8333, 0.5076], ["Ga", 0.5, 0.0, 0.5076], ["Ga", 0.6667, 0.3333, 0.5076], ["Ga", 0.8333, 0.6667, 0.5076], ["Ga", 0.8333, 0.1667, 0.5076], ["N", 0.1667, 0.6667, 0.4934], ["N", 0.3333, 1.0, 0.4934], ["N", 0.1667, 0.1667, 0.4934], ["N", 0.3333, 0.5, 0.4934], ["N", 0.5, 0.8333, 0.4934], ["N", 0.5, 0.3333, 0.4934], ["N", 0.6667, 0.6667, 0.4934], ["N", 0.8333, 1.0, 0.4934], ["N", 0.6667, 0.1667, 0.4934], ["N", 0.8333, 0.5, 0.4934], ["N", 0.0, 0.8333, 0.4934], ["N", 1.0, 0.3333, 0.4934], ["Ga", 0.1667, 0.6667, 0.4499], ["Ga", 0.3333, 1.0, 0.4499], ["Ga", 0.1667, 0.1667, 0.4499], ["Ga", 0.3333, 0.5, 0.4499], ["Ga", 0.5, 0.8333, 0.4499], ["Ga", 0.5, 0.3333, 0.4499], ["Ga", 0.6667, 0.6667, 0.4499], ["Ga", 0.8333, 1.0, 0.4499], ["Ga", 0.6667, 0.1667, 0.4499], ["Ga", 0.8333, 0.5, 0.4499], ["Ga", 0.0, 0.8333, 0.4499], ["Ga", 1.0, 0.3333, 0.4499], ["N", 0.0, 0.5, 0.4357], ["N", 0.1667, 0.8333, 0.4357], ["N", 0.0, 0.0, 0.4357], ["N", 0.1667, 0.3333, 0.4357], ["N", 0.3333, 0.6667, 0.4357], ["N", 0.3333, 0.1667, 0.4357], ["N", 0.5, 0.5, 0.4357], ["N", 0.6667, 0.8333, 0.4357], ["N", 0.5, 0.0, 0.4357], ["N", 0.6667, 0.3333, 0.4357], ["N", 0.8333, 0.6667, 0.4357], ["N", 0.8333, 0.1667, 0.4357], ["Ga", 0.0, 0.5, 0.3923], ["Ga", 0.1667, 0.8333, 0.3923], ["Ga", 0.0, 0.0, 0.3923], ["Ga", 0.1667, 0.3333, 0.3923], ["Ga", 0.3333, 0.6667, 0.3923], ["Ga", 0.3333, 0.1667, 0.3923], ["Ga", 0.5, 0.5, 0.3923], ["Ga", 0.6667, 0.8333, 0.3923], ["Ga", 0.5, 0.0, 0.3923], ["Ga", 0.6667, 0.3333, 0.3923], ["Ga", 0.8333, 0.6667, 0.3923], ["Ga", 0.8333, 0.1667, 0.3923], ["N", 0.1667, 0.6667, 0.3781], ["N", 0.3333, 1.0, 0.3781], ["N", 0.1667, 0.1667, 0.3781], ["N", 0.3333, 0.5, 0.3781], ["N", 0.5, 0.8333, 0.3781], ["N", 0.5, 0.3333, 0.3781], ["N", 0.6667, 0.6667, 0.3781], ["N", 0.8333, 1.0, 0.3781], ["N", 0.6667, 0.1667, 0.3781], ["N", 0.8333, 0.5, 0.3781], ["N", 0.0, 0.8333, 0.3781], ["N", 1.0, 0.3333, 0.3781], ["H", 0.3333, 1.0, 0.3554], ["H", 0.1667, 0.1667, 0.3554], ["H", 0.3333, 0.5, 0.3554], ["H", 0.5, 0.8333, 0.3554], ["H", 0.6667, 0.6667, 0.3554], ["H", 0.6667, 0.1667, 0.3554], ["H", 0.8333, 0.5, 0.3554], ["H", 0.0, 0.8333, 0.3554], ["H", 1.0, 0.3333, 0.3554], ["Ga", 0.9894, 0.4891, 0.0012], ["Ga", 0.1714, 0.831, 0.001], ["Ga", 0.0053, 0.004, 0.0003], ["Ga", 0.1699, 0.34, 0.9969], ["Ga", 0.3357, 0.6677, 0.9977], ["Ga", 0.3301, 0.1631, 0.0021], ["Ga", 0.5033, 0.5003, 0.9988], ["Ga", 0.6744, 0.8385, 0.9977], ["Ga", 0.5093, 0.0123, 0.9987], ["Ga", 0.6687, 0.339, 0.0018], ["Ga", 0.8445, 0.6731, 0.9983], ["Ga", 0.8392, 0.1686, 0.0012], ["N", 0.1653, 0.6594, 0.0133], ["N", 0.3375, 0.9987, 0.0145], ["N", 0.1679, 0.173, 0.014], ["N", 0.3399, 0.5048, 0.013], ["N", 0.5045, 0.8376, 0.0117], ["N", 0.4991, 0.3338, 0.0145], ["N", 0.6719, 0.6695, 0.0119], ["N", 0.8364, 0.0003, 0.0142], ["N", 0.6748, 0.1747, 0.0149], ["N", 0.8327, 0.5053, 0.0152], ["N", 0.0073, 0.8382, 0.0145], ["N", 0.0044, 0.3325, 0.0151], ["Ga", 0.1668, 0.6651, 0.0571], ["Ga", 0.3341, 0.9995, 0.0577], ["Ga", 0.1662, 0.1683, 0.0573], ["Ga", 0.3339, 0.5004, 0.0566], ["Ga", 0.5006, 0.8337, 0.0562], ["Ga", 0.4999, 0.334, 0.0578], ["Ga", 0.6675, 0.6671, 0.0564], ["Ga", 0.8334, 0.9996, 0.0575], ["Ga", 0.6677, 0.1675, 0.0578], ["Ga", 0.8333, 0.5013, 0.058], ["Ga", 0.0006, 0.8338, 0.0575], ["Ga", 0.0012, 0.3331, 0.0577], ["N", 0.0, 0.5, 0.0719], ["N", 0.1667, 0.8333, 0.0719], ["N", 0.0, 0.0, 0.0719], ["N", 0.1667, 0.3333, 0.0719], ["N", 0.3333, 0.6667, 0.0719], ["N", 0.3333, 0.1667, 0.0719], ["N", 0.5, 0.5, 0.0719], ["N", 0.6667, 0.8333, 0.0719], ["N", 0.5, 0.0, 0.0719], ["N", 0.6667, 0.3333, 0.0719], ["N", 0.8333, 0.6667, 0.0719], ["N", 0.8333, 0.1667, 0.0719], ["Ga", 0.0, 0.5, 0.1153], ["Ga", 0.1667, 0.8333, 0.1153], ["Ga", 0.0, 0.0, 0.1153], ["Ga", 0.1667, 0.3333, 0.1153], ["Ga", 0.3333, 0.6667, 0.1153], ["Ga", 0.3333, 0.1667, 0.1153], ["Ga", 0.5, 0.5, 0.1153], ["Ga", 0.6667, 0.8333, 0.1153], ["Ga", 0.5, 0.0, 0.1153], ["Ga", 0.6667, 0.3333, 0.1153], ["Ga", 0.8333, 0.6667, 0.1153], ["Ga", 0.8333, 0.1667, 0.1153], ["N", 0.1667, 0.6667, 0.1295], ["N", 0.3333, 1.0, 0.1295], ["N", 0.1667, 0.1667, 0.1295], ["N", 0.3333, 0.5, 0.1295], ["N", 0.5, 0.8333, 0.1295], ["N", 0.5, 0.3333, 0.1295], ["N", 0.6667, 0.6667, 0.1295], ["N", 0.8333, 1.0, 0.1295], ["N", 0.6667, 0.1667, 0.1295], ["N", 0.8333, 0.5, 0.1295], ["N", 0.0, 0.8333, 0.1295], ["N", 1.0, 0.3333, 0.1295], ["Ga", 0.1667, 0.6667, 0.173], ["Ga", 0.3333, 1.0, 0.173], ["Ga", 0.1667, 0.1667, 0.173], ["Ga", 0.3333, 0.5, 0.173], ["Ga", 0.5, 0.8333, 0.173], ["Ga", 0.5, 0.3333, 0.173], ["Ga", 0.6667, 0.6667, 0.173], ["Ga", 0.8333, 1.0, 0.173], ["Ga", 0.6667, 0.1667, 0.173], ["Ga", 0.8333, 0.5, 0.173], ["Ga", 0.0, 0.8333, 0.173], ["Ga", 1.0, 0.3333, 0.173], ["N", 0.0, 0.5, 0.1872], ["N", 0.1667, 0.8333, 0.1872], ["N", 0.0, 0.0, 0.1872], ["N", 0.1667, 0.3333, 0.1872], ["N", 0.3333, 0.6667, 0.1872], ["N", 0.3333, 0.1667, 0.1872], ["N", 0.5, 0.5, 0.1872], ["N", 0.6667, 0.8333, 0.1872], ["N", 0.5, 0.0, 0.1872], ["N", 0.6667, 0.3333, 0.1872], ["N", 0.8333, 0.6667, 0.1872], ["N", 0.8333, 0.1667, 0.1872], ["Ga", 0.0, 0.5, 0.2306], ["Ga", 0.1667, 0.8333, 0.2306], ["Ga", 0.0, 0.0, 0.2306], ["Ga", 0.1667, 0.3333, 0.2306], ["Ga", 0.3333, 0.6667, 0.2306], ["Ga", 0.3333, 0.1667, 0.2306], ["Ga", 0.5, 0.5, 0.2306], ["Ga", 0.6667, 0.8333, 0.2306], ["Ga", 0.5, 0.0, 0.2306], ["Ga", 0.6667, 0.3333, 0.2306], ["Ga", 0.8333, 0.6667, 0.2306], ["Ga", 0.8333, 0.1667, 0.2306], ["N", 0.1667, 0.6667, 0.2449], ["N", 0.3333, 1.0, 0.2449], ["N", 0.1667, 0.1667, 0.2449], ["N", 0.3333, 0.5, 0.2449], ["N", 0.5, 0.8333, 0.2449], ["N", 0.5, 0.3333, 0.2449], ["N", 0.6667, 0.6667, 0.2449], ["N", 0.8333, 1.0, 0.2449], ["N", 0.6667, 0.1667, 0.2449], ["N", 0.8333, 0.5, 0.2449], ["N", 0.0, 0.8333, 0.2449], ["N", 1.0, 0.3333, 0.2449], ["H", 0.3333, 1.0, 0.2675], ["H", 0.1667, 0.1667, 0.2675], ["H", 0.3333, 0.5, 0.2675], ["H", 0.5, 0.8333, 0.2675], ["H", 0.6667, 0.6667, 0.2675], ["H", 0.6667, 0.1667, 0.2675], ["H", 0.8333, 0.5, 0.2675], ["H", 0.0, 0.8333, 0.2675], ["H", 1.0, 0.3333, 0.2675], ["O", 0.4078, 0.7207, 0.8429], ["O", 0.0457, 0.2006, 0.8939], ["Er", 0.7287, 0.2476, 0.763], ["Er", 0.7153, 0.7974, 0.7597], ["O", 0.3266, 0.4199, 0.7806], ["Er", 0.2494, 0.7604, 0.8687], ["O", 0.3371, 0.6777, 0.9554], ["Zr", 0.3506, 0.5482, 0.8164], ["O", 0.4698, 0.9664, 0.6637], ["O", 0.6934, 0.5757, 0.886], ["O", 0.9001, 0.9408, 0.7232], ["Zr", 0.4804, 0.3926, 0.7633], ["O", 0.1443, 0.833, 0.6637], ["O", 0.8318, 0.1664, 0.6646], ["O", 0.1747, 0.2508, 0.7333], ["O", 0.937, 0.4484, 0.9619], ["O", 0.9519, 0.9762, 0.6659], ["O", 0.1788, 0.3458, 0.6656], ["O", 0.5366, 0.7014, 0.9066], ["Zr", 0.0024, 0.4699, 0.8143], ["O", 0.1986, 0.5468, 0.8975], ["O", 0.0096, 0.0026, 0.9592], ["O", 0.4171, 0.9056, 0.897], ["O", 0.9886, 0.4778, 0.6635], ["O", 0.3212, 0.148, 0.9617], ["Er", 0.9645, 0.8147, 0.6933], ["O", 0.9062, 0.3816, 0.9055], ["Er", 0.3715, 0.0949, 0.8129], ["Er", 0.5231, 0.3675, 0.8666], ["Zr", 0.0666, 0.8813, 0.9346], ["O", 0.1842, 0.3805, 0.9574], ["O", 0.9449, 0.2812, 0.7843], ["O", 0.8067, 0.767, 0.8382], ["Er", 0.6987, 0.6711, 0.9311], ["O", 0.6834, 0.3463, 0.6655], ["O", 0.6351, 0.8603, 0.7228], ["O", 0.8946, 0.2949, 0.8426], ["Zr", 0.759, 0.2598, 0.9367], ["Zr", 0.9733, 0.9083, 0.8141], ["O", 0.0757, 0.73, 0.9039], ["O", 0.6504, 0.5672, 0.7693], ["O", 0.89, 0.8518, 0.9065], ["Zr", 0.3109, 0.9776, 0.6852], ["O", 0.9145, 0.7853, 0.7751], ["Er", 0.6123, 0.7224, 0.8614], ["Er", 0.3419, 0.5003, 0.927], ["O", 0.7546, 0.1502, 0.7202], ["O", 0.359, 0.9049, 0.785], ["Er", 0.5157, 0.8696, 0.9343], ["Zr", 0.4675, 0.2788, 0.9372], ["Er", 0.2375, 0.7509, 0.7523], ["Zr", 0.0375, 0.365, 0.8784], ["Zr", 0.7942, 0.9971, 0.6947], ["O", 0.3105, 0.6524, 0.6612], ["Zr", 0.8547, 0.6033, 0.7534], ["Zr", 0.6575, 0.4951, 0.6901], ["Er", 0.0833, 0.0443, 0.7502], ["O", 0.5185, 0.2455, 0.7775], ["Zr", 0.1575, 0.4981, 0.6856], ["O", 0.549, 0.0486, 0.9591], ["Er", 0.1347, 0.3974, 0.7552], ["O", 0.8472, 0.1669, 0.9599], ["O", 0.8677, 0.9853, 0.7865], ["O", 0.6644, 0.0712, 0.7915], ["O", 0.3965, 0.9504, 0.8422], ["O", 0.666, 0.9788, 0.845], ["O", 0.3502, 0.1569, 0.6625], ["O", 0.8165, 0.6471, 0.6634], ["O", 0.4793, 0.3813, 0.7191], ["O", 0.8719, 0.698, 0.9576], ["O", 0.5675, 0.2169, 0.8453], ["Er", 0.2898, 0.2669, 0.6931], ["O", 0.1927, 0.0342, 0.9068], ["O", 0.028, 0.6121, 0.8446], ["O", 0.314, 0.2062, 0.8472], ["O", 0.5104, 0.4889, 0.9561], ["O", 0.7668, 0.6623, 0.7185], ["O", 0.6934, 0.8508, 0.9555], ["O", 0.3608, 0.8861, 0.7172], ["O", 0.0407, 0.7117, 0.7317], ["O", 0.6545, 0.8547, 0.6648], ["O", 0.9867, 0.0776, 0.8382], ["O", 0.1672, 0.0321, 0.792], ["O", 0.1761, 0.5734, 0.786], ["Er", 0.105, 0.5988, 0.9369], ["Zr", 0.8241, 0.3142, 0.6924], ["O", 0.0065, 0.3914, 0.7171], ["O", 0.6537, 0.3401, 0.9601], ["O", 0.2758, 0.5988, 0.7225], ["O", 0.3945, 0.3528, 0.9047], ["Zr", 0.8433, 0.1153, 0.817], ["Er", 0.4634, 0.7935, 0.6934], ["Er", 0.8816, 0.0406, 0.9279], ["O", 0.1633, 0.4462, 0.8379], ["O", 0.4955, 0.4758, 0.6651], ["O", 0.8585, 0.4662, 0.7833], ["O", 0.5173, 0.7351, 0.79], ["Er", 0.9128, 0.7033, 0.8714], ["O", 0.4849, 0.5191, 0.8401], ["O", 0.576, 0.2318, 0.9054], ["O", 0.1927, 0.029, 0.7117], ["Zr", 0.5671, 0.0742, 0.874], ["Zr", 0.5016, 0.8912, 0.8102], ["Zr", 0.1442, 0.0986, 0.8706], ["O", 0.0896, 0.9058, 0.8508], ["O", 0.7085, 0.0745, 0.9078], ["O", 0.7527, 0.41, 0.7236], ["O", 0.1638, 0.8055, 0.9602]]}, "definitions": "The barrier for holes is the channel's valence edge less the insulator's, and that for electrons is the insulator's conduction edge less the channel's. By our own rule, the glass's valence edge passes over one filled level for every 20 anions, which in oxides usually puts it 0.2 to 0.7 eV under the highest, and with nitrogen can put it further. Its conduction edge passes over up to as many empty levels that are spread over fewer than ten atoms.", "notes_on_the_results": {"caveats": ["Half or more of this design's stacks partly crystallised, so its mean barriers aren't those of a wholly amorphous insulator."]}, "run_times": ["r²SCAN and HSE06 on the channel's crystal in our DFT code (4 atoms): 11 s on 16 vCPUs (Intel Xeon).", "melt, quench and vibrations of the glass with PET-MAD, 6 runs (99 atoms): 2,040 to 2,109 s each on 4 vCPUs (AMD EPYC).", "r²SCAN relaxation of the glass in our DFT code, 6 runs (99 atoms): 225 to 814 s each on 16 vCPUs (AMD EPYC, Intel Xeon).", "levels of the glass in our DFT code, once with HSE06 and twice with dielectric-dependent PBE0, 6 runs (99 atoms): 215 to 430 s each on 16 vCPUs (AMD EPYC, Intel Xeon).", "melt and quench of the insulator on the channel with PET-MAD, 10 runs (276 atoms): 1,455 to 6,956 s each on 16 vCPUs (AMD EPYC).", "r²SCAN relaxation of the stack in our DFT code, 10 runs (366 atoms): 337 to 1,085 s each on 16 vCPUs (AMD EPYC, Intel Xeon)."]}